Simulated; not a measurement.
{"formula": "SrCo2P4", "space_group": "I4/mmm", "property": "Bader charges", "method": {"name": "r²SCAN, with Bader's analysis of the density", "program": "our DFT code", "known_error": "In our tests on over 100 crystals, our DFT code's and VASP's mean charges of an element differed by 0.01 e in the median, and by about 0.3 e at most, in perchlorates, where our DFT code's match a calculation with all the electrons."}, "notes": ["A Bader charge is not an oxidation state: in a salt it's usually smaller, and in an alloy it also counts how the atoms share the space.", "Our own script averages the atoms' charges, and gives any maximum of the density on a bond between two like atoms of a non-metal or metalloid to those atoms.", "Electrons between the atoms, as in an electride, count as an atom's unless the density has a maximum there.", "The remaining notes are on the crystal's structure and ground state.", "r²SCAN puts the magnetic metals Cr, Fe and Co too low in energy beside many of their compounds, so one that has been made can seem unstable, most of all where that element is among its competing phases."], "caution": "The crystal's structure or ground state is in some doubt; see the notes after the results.", "values": {"mean_charges_e": {"Sr": 1.47, "Co": 0.05, "P": -0.39}, "mean_basin_volumes_Å3": {"Sr": 17.7, "Co": 12.9, "P": 18.0}}, "structure": {"cell": {"a": 6.578, "c": 5.333}, "sites": [["Sr", "2a", 0, 0, 0], ["Co", "4d", 0, 0.5, 0.25], ["P", "8j", 0.2575, 0.5, 0]], "relaxed_in": "r²SCAN", "starting_structure": "a calculated one from the Alexandria database"}, "ground_state": {"method": "r²SCAN", "program": "our DFT code", "energy_above_hull_meV_per_atom": 57, "magnetic_order": "ferromagnetic", "kind_of_order_is_decided_in_this_method": false}, "notes_on_the_results": {"notes": ["The remaining notes are on the crystal's structure and ground state.", "The magnetic order is undecided, since the lowest states are too close to rank with confidence. DFT often gives a metal weak moments that the real one lacks, so this one's may not be real."]}, "run_times": {"this_property": ["Our DFT code, r²SCAN single point with Bader charges (7 atoms, 768 k-points, spin-polarised): 55 s on 4 vCPUs (AMD EPYC)."]}}